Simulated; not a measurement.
{"formula": "Sr4Cr3O9", "space_group": "P1", "property": "electric field gradients and quadrupole couplings", "method": {"name": "r²SCAN+U (U = 1 eV on Cr)", "program": "dft", "known_error": "In our tests on 74 crystals, none a known magnet or with a U, 83 quadrupole couplings lay typically 10% from the measured ones, but small ones can be far off, and in four salts with nearly degenerate d orbitals Fe's Mössbauer splittings were mostly 1.6 to 3 times too large."}, "notes": ["The gradients are for atoms at rest. Vzz is the tensor's principal value of largest size. A coupling is the size of eQVzz/h, for the isotope's tabulated quadrupole moment Q (Stone, IAEA, INDC(NDS)-0833, 2021). A site's number counts its element's sites in the structure's order.", "The gradients are those of the magnetic state, whose order, uneven filling of the orbitals or slight distortion can give a site a gradient or an asymmetry that the structure's symmetry forbids. Where it makes a site's atoms differ, the largest is given. An NQR line leaves out the hyperfine field of that order, which would split it.", "The remaining notes are on the crystal's structure and ground state.", "In our tests on oxides, the gap in r²SCAN with a U missed measured ones by 0.5 eV on average, and was about as often too wide as too narrow.", "r²SCAN+U can choose the wrong magnetic order, or give one to a crystal that really has none.", "With a U, an order of the d orbitals can distort a crystal far more than it really does."], "caution": "Some of these results are doubtful; see the notes after them.", "values": {"sites": {"Sr1": {"Vzz_1e21_V_per_m2": 6.38, "asymmetry": 0.8, "isotope": "87Sr", "quadrupole_coupling_size_MHz": 47.1, "highest_NQR_line_MHz": 7.42}, "Sr2": {"Vzz_1e21_V_per_m2": 6.29, "asymmetry": 0.68, "isotope": "87Sr", "quadrupole_coupling_size_MHz": 46.4, "highest_NQR_line_MHz": 7.44}, "Sr3": {"Vzz_1e21_V_per_m2": 6.74, "asymmetry": 0.41, "isotope": "87Sr", "quadrupole_coupling_size_MHz": 49.7, "highest_NQR_line_MHz": 8.18}, "Sr4": {"Vzz_1e21_V_per_m2": 7.24, "asymmetry": 0.24, "isotope": "87Sr", "quadrupole_coupling_size_MHz": 53.4, "highest_NQR_line_MHz": 8.85}, "Sr5": {"Vzz_1e21_V_per_m2": 7.26, "asymmetry": 0.39, "isotope": "87Sr", "quadrupole_coupling_size_MHz": 53.6, "highest_NQR_line_MHz": 8.81}, "Sr6": {"Vzz_1e21_V_per_m2": -7.53, "asymmetry": 0.1, "isotope": "87Sr", "quadrupole_coupling_size_MHz": 55.5, "highest_NQR_line_MHz": 9.24}, "Sr7": {"Vzz_1e21_V_per_m2": -6.4, "asymmetry": 0.39, "isotope": "87Sr", "quadrupole_coupling_size_MHz": 47.2, "highest_NQR_line_MHz": 7.77}, "Sr8": {"Vzz_1e21_V_per_m2": -7.49, "asymmetry": 0.17, "isotope": "87Sr", "quadrupole_coupling_size_MHz": 55.2, "highest_NQR_line_MHz": 9.18}, "Sr9": {"Vzz_1e21_V_per_m2": 7.05, "asymmetry": 0.27, "isotope": "87Sr", "quadrupole_coupling_size_MHz": 52.0, "highest_NQR_line_MHz": 8.62}, "Sr10": {"Vzz_1e21_V_per_m2": 6.7, "asymmetry": 0.39, "isotope": "87Sr", "quadrupole_coupling_size_MHz": 49.4, "highest_NQR_line_MHz": 8.13}, "Sr11": {"Vzz_1e21_V_per_m2": 6.96, "asymmetry": 0.3, "isotope": "87Sr", "quadrupole_coupling_size_MHz": 51.3, "highest_NQR_line_MHz": 8.49}, "Sr12": {"Vzz_1e21_V_per_m2": 6.42, "asymmetry": 0.68, "isotope": "87Sr", "quadrupole_coupling_size_MHz": 47.3, "highest_NQR_line_MHz": 7.58}, "Cr1": {"Vzz_1e21_V_per_m2": -1.3, "asymmetry": 0.23, "isotope": "53Cr", "quadrupole_coupling_size_MHz": 4.71, "highest_NQR_line_MHz": 2.38}, "Cr2": {"Vzz_1e21_V_per_m2": -7.94, "asymmetry": 0.39, "isotope": "53Cr", "quadrupole_coupling_size_MHz": 28.8, "highest_NQR_line_MHz": 14.8}, "Cr3": {"Vzz_1e21_V_per_m2": -1.87, "asymmetry": 0.28, "isotope": "53Cr", "quadrupole_coupling_size_MHz": 6.79, "highest_NQR_line_MHz": 3.44}, "Cr4": {"Vzz_1e21_V_per_m2": -1.84, "asymmetry": 0.19, "isotope": "53Cr", "quadrupole_coupling_size_MHz": 6.67, "highest_NQR_line_MHz": 3.35}, "Cr5": {"Vzz_1e21_V_per_m2": -1.89, "asymmetry": 0.23, "isotope": "53Cr", "quadrupole_coupling_size_MHz": 6.86, "highest_NQR_line_MHz": 3.46}, "Cr6": {"Vzz_1e21_V_per_m2": -1.76, "asymmetry": 0.35, "isotope": "53Cr", "quadrupole_coupling_size_MHz": 6.39, "highest_NQR_line_MHz": 3.26}, "Cr7": {"Vzz_1e21_V_per_m2": -7.61, "asymmetry": 0.5, "isotope": "53Cr", "quadrupole_coupling_size_MHz": 27.6, "highest_NQR_line_MHz": 14.4}, "Cr8": {"Vzz_1e21_V_per_m2": -1.33, "asymmetry": 0.36, "isotope": "53Cr", "quadrupole_coupling_size_MHz": 4.81, "highest_NQR_line_MHz": 2.46}, "Cr9": {"Vzz_1e21_V_per_m2": -7.1, "asymmetry": 0.65, "isotope": "53Cr", "quadrupole_coupling_size_MHz": 25.8, "highest_NQR_line_MHz": 13.7}, "O1": {"Vzz_1e21_V_per_m2": -4.12, "asymmetry": 0.86, "Vzz_axis": "at 83° to its shortest bond (to Cr)", "isotope": "17O", "quadrupole_coupling_size_MHz": 2.55, "highest_NQR_line_MHz": 0.69}, "O2": {"Vzz_1e21_V_per_m2": 2.68, "asymmetry": 0.72, "Vzz_axis": "towards a neighbouring Cr", "isotope": "17O", "quadrupole_coupling_size_MHz": 1.66, "highest_NQR_line_MHz": 0.459}, "O3": {"Vzz_1e21_V_per_m2": 5.19, "asymmetry": 0.61, "Vzz_axis": "towards a neighbouring Cr", "isotope": "17O", "quadrupole_coupling_size_MHz": 3.21, "highest_NQR_line_MHz": 0.906}, "O4": {"Vzz_1e21_V_per_m2": 5.44, "asymmetry": 0.4, "Vzz_axis": "towards a neighbouring Cr", "isotope": "17O", "quadrupole_coupling_size_MHz": 3.36, "highest_NQR_line_MHz": 0.98}, "O5": {"Vzz_1e21_V_per_m2": 3.08, "asymmetry": 0.14, "Vzz_axis": "at 14° to its shortest bond (to Cr)", "isotope": "17O", "quadrupole_coupling_size_MHz": 1.91, "highest_NQR_line_MHz": 0.57}, "O6": {"Vzz_1e21_V_per_m2": 5.64, "asymmetry": 0.57, "Vzz_axis": "towards a neighbouring Cr", "isotope": "17O", "quadrupole_coupling_size_MHz": 3.49, "highest_NQR_line_MHz": 0.992}, "O7": {"Vzz_1e21_V_per_m2": -3.18, "asymmetry": 0.16, "Vzz_axis": "at 85° to its shortest bond (to Cr)", "isotope": "17O", "quadrupole_coupling_size_MHz": 1.97, "highest_NQR_line_MHz": 0.588}, "O8": {"Vzz_1e21_V_per_m2": -3.2, "asymmetry": 0.22, "Vzz_axis": "at 85° to its shortest bond (to Cr)", "isotope": "17O", "quadrupole_coupling_size_MHz": 1.98, "highest_NQR_line_MHz": 0.588}, "O9": {"Vzz_1e21_V_per_m2": -3.2, "asymmetry": 0.22, "Vzz_axis": "at 84° to its shortest bond (to Cr)", "isotope": "17O", "quadrupole_coupling_size_MHz": 1.98, "highest_NQR_line_MHz": 0.589}, "O10": {"Vzz_1e21_V_per_m2": 5.33, "asymmetry": 0.52, "Vzz_axis": "towards a neighbouring Cr", "isotope": "17O", "quadrupole_coupling_size_MHz": 3.3, "highest_NQR_line_MHz": 0.944}, "O11": {"Vzz_1e21_V_per_m2": 3.48, "asymmetry": 0.74, "Vzz_axis": "at 19° to its shortest bond (to Cr)", "isotope": "17O", "quadrupole_coupling_size_MHz": 2.15, "highest_NQR_line_MHz": 0.595}, "O12": {"Vzz_1e21_V_per_m2": 5.52, "asymmetry": 0.94, "Vzz_axis": "towards a neighbouring Cr", "isotope": "17O", "quadrupole_coupling_size_MHz": 3.41, "highest_NQR_line_MHz": 0.911}, "O13": {"Vzz_1e21_V_per_m2": -3.11, "asymmetry": 0.29, "Vzz_axis": "at 86° to its shortest bond (to Cr)", "isotope": "17O", "quadrupole_coupling_size_MHz": 1.92, "highest_NQR_line_MHz": 0.568}, "O14": {"Vzz_1e21_V_per_m2": -3.12, "asymmetry": 0.21, "Vzz_axis": "at 85° to its shortest bond (to Cr)", "isotope": "17O", "quadrupole_coupling_size_MHz": 1.93, "highest_NQR_line_MHz": 0.573}, "O15": {"Vzz_1e21_V_per_m2": -3.13, "asymmetry": 0.26, "Vzz_axis": "at 85° to its shortest bond (to Cr)", "isotope": "17O", "quadrupole_coupling_size_MHz": 1.93, "highest_NQR_line_MHz": 0.573}, "O16": {"Vzz_1e21_V_per_m2": 3.81, "asymmetry": 0.51, "Vzz_axis": "at 19° to its shortest bond (to Cr)", "isotope": "17O", "quadrupole_coupling_size_MHz": 2.36, "highest_NQR_line_MHz": 0.676}, "O17": {"Vzz_1e21_V_per_m2": 6.02, "asymmetry": 0.8, "Vzz_axis": "towards a neighbouring Cr", "isotope": "17O", "quadrupole_coupling_size_MHz": 3.73, "highest_NQR_line_MHz": 1.02}, "O18": {"Vzz_1e21_V_per_m2": 4.93, "asymmetry": 0.41, "Vzz_axis": "towards a neighbouring Cr", "isotope": "17O", "quadrupole_coupling_size_MHz": 3.05, "highest_NQR_line_MHz": 0.888}, "O19": {"Vzz_1e21_V_per_m2": -3.3, "asymmetry": 0.18, "Vzz_axis": "at 84° to its shortest bond (to Cr)", "isotope": "17O", "quadrupole_coupling_size_MHz": 2.04, "highest_NQR_line_MHz": 0.608}, "O20": {"Vzz_1e21_V_per_m2": -3.28, "asymmetry": 0.18, "Vzz_axis": "at 84° to its shortest bond (to Cr)", "isotope": "17O", "quadrupole_coupling_size_MHz": 2.03, "highest_NQR_line_MHz": 0.605}, "O21": {"Vzz_1e21_V_per_m2": -3.26, "asymmetry": 0.15, "Vzz_axis": "at 85° to its shortest bond (to Cr)", "isotope": "17O", "quadrupole_coupling_size_MHz": 2.02, "highest_NQR_line_MHz": 0.602}, "O22": {"Vzz_1e21_V_per_m2": 5.12, "asymmetry": 0.58, "Vzz_axis": "towards a neighbouring Cr", "isotope": "17O", "quadrupole_coupling_size_MHz": 3.17, "highest_NQR_line_MHz": 0.898}, "O23": {"Vzz_1e21_V_per_m2": 3.0, "asymmetry": 0.15, "Vzz_axis": "towards a neighbouring Cr", "isotope": "17O", "quadrupole_coupling_size_MHz": 1.85, "highest_NQR_line_MHz": 0.554}, "O24": {"Vzz_1e21_V_per_m2": 5.96, "asymmetry": 0.46, "Vzz_axis": "towards a neighbouring Cr", "isotope": "17O", "quadrupole_coupling_size_MHz": 3.69, "highest_NQR_line_MHz": 1.07}, "O25": {"Vzz_1e21_V_per_m2": 5.53, "asymmetry": 0.66, "Vzz_axis": "towards a neighbouring Cr", "isotope": "17O", "quadrupole_coupling_size_MHz": 3.42, "highest_NQR_line_MHz": 0.958}, "O26": {"Vzz_1e21_V_per_m2": 2.81, "asymmetry": 0.55, "Vzz_axis": "towards a neighbouring Cr", "isotope": "17O", "quadrupole_coupling_size_MHz": 1.74, "highest_NQR_line_MHz": 0.496}, "O27": {"Vzz_1e21_V_per_m2": -3.88, "asymmetry": 0.96, "Vzz_axis": "at 84° to its shortest bond (to Cr)", "isotope": "17O", "quadrupole_coupling_size_MHz": 2.4, "highest_NQR_line_MHz": 0.64}}}, "structure": {"cell": {"a": 7.762, "b": 9.66, "c": 9.662, "alpha": 60.03, "beta": 89.86, "gamma": 89.9}, "sites": [["Sr", "1a", 0, 0, 0], ["Sr", "1a", 0.0001, 0.2684, 0.3628], ["Sr", "1a", 0.2414, 0.9414, 0.3888], ["Sr", "1a", 0.2444, 0.3038, 0.6676], ["Sr", "1a", 0.2438, 0.6618, 0.0311], ["Sr", "1a", 0.4989, 0.3181, 0.3636], ["Sr", "1a", 0.4989, 0.9528, 0.0456], ["Sr", "1a", 0.5039, 0.6409, 0.6791], ["Sr", "1a", 0.7547, 0.3325, 0.6963], ["Sr", "1a", 0.7555, 0.608, 0.0587], ["Sr", "1a", 0.7572, 0.9673, 0.3374], ["Sr", "1a", 0.9982, 0.637, 0.7289], ["Cr", "1a", 0.1096, 0.9677, 0.6993], ["Cr", "1a", 0.2261, 0.3035, 0.0241], ["Cr", "1a", 0.3363, 0.6376, 0.3621], ["Cr", "1a", 0.4361, 0.9698, 0.6945], ["Cr", "1a", 0.5591, 0.3051, 0.0301], ["Cr", "1a", 0.6616, 0.6368, 0.3637], ["Cr", "1a", 0.7697, 0.9735, 0.6987], ["Cr", "1a", 0.8865, 0.2998, 0.0314], ["Cr", "1a", 0.999, 0.6307, 0.3642], ["O", "1a", 0.0466, 0.1383, 0.1825], ["O", "1a", 0.0519, 0.3114, 0.8694], ["O", "1a", 0.0569, 0.4458, 0.0431], ["O", "1a", 0.1651, 0.6321, 0.5154], ["O", "1a", 0.1695, 0.4865, 0.3555], ["O", "1a", 0.1696, 0.7917, 0.2146], ["O", "1a", 0.269, 0.1192, 0.5244], ["O", "1a", 0.2709, 0.797, 0.7182], ["O", "1a", 0.2721, 0.9921, 0.8471], ["O", "1a", 0.3849, 0.1383, 0.1479], ["O", "1a", 0.3882, 0.3571, 0.859], ["O", "1a", 0.3919, 0.4227, 0.0801], ["O", "1a", 0.4984, 0.4785, 0.5221], ["O", "1a", 0.4985, 0.797, 0.3615], ["O", "1a", 0.5004, 0.6379, 0.2032], ["O", "1a", 0.6053, 0.1377, 0.6532], ["O", "1a", 0.6046, 0.9295, 0.5705], ["O", "1a", 0.6084, 0.8436, 0.8598], ["O", "1a", 0.7238, 0.1527, 0.0066], ["O", "1a", 0.7258, 0.28, 0.2023], ["O", "1a", 0.7277, 0.4755, 0.8809], ["O", "1a", 0.827, 0.6445, 0.5125], ["O", "1a", 0.8293, 0.4787, 0.3714], ["O", "1a", 0.8317, 0.7835, 0.2106], ["O", "1a", 0.9404, 0.9554, 0.5541], ["O", "1a", 0.9436, 0.1294, 0.6867], ["O", "1a", 0.9485, 0.817, 0.8612]], "relaxed_in": "r²SCAN+U (U = 1 eV on Cr)", "starting_structure": "a calculated one from the Materials Project"}, "ground_state": {"method": "r²SCAN+U", "program": "dft", "energy_above_hull_meV_per_atom": 10, "magnetic_order": "antiferromagnetic"}, "notes_on_the_results": {"notes": ["By Löwdin's projections, O17's p orbital along the axis of Vzz holds 1.55 electrons, and the two across it 1.70 each on average; O24's p orbital along the axis of Vzz holds 1.56 electrons, and the two across it 1.70 each on average; O6's p orbital along the axis of Vzz holds 1.57 electrons, and the two across it 1.70 each on average. These counts move charge from anions to cations, so they compare only between sites with like neighbours, and to about 0.03 electron. In our tests an imbalance of under 0.2 electron followed the gradient poorly.", "Where the asymmetry is near 1, Vzz's sign and axis say little.", "The remaining notes are on the crystal's structure and ground state.", "The crystal's structure is within 0.1 Å of space group C2.", "The crystal's relaxation began in space group P3 with 48 atoms in the primitive cell, and didn't keep that symmetry.", "The electrons with a U may settle in several states, and this is the lowest that a search found in this cell."]}, "run_times": {"this_property": ["r²SCAN+U single point with electric field gradients (96 atoms, 32 k-points, spin-polarised): 9.2 min on 32 vCPUs (AMD EPYC).", "r²SCAN+U single point (96 atoms, 32 k-points, spin-polarised): 12 min on 32 vCPUs (AMD EPYC).", "Together these used 11 vCPU-hours."]}}